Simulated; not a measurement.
{"formula": "La2AlN3", "space_group": "C2/c", "property": "large polarons", "method": {"name": "r²SCAN, by Fröhlich's model and Feynman's solution of it, from the band masses, the Born charges and the vibrations at Γ", "program": "dft", "known_error": "In our tests on six simple semiconductors and halides, the electrons' coupling lay within 20% of the value that follows from measurements in five (listed by Devreese, arXiv:cond-mat/0004497) and was half of it in CuCl (whose measured phonon we took from memory), and holes, edges of d or f bands and compounds of Pb, Bi or Po weren't tested."}, "notes": ["Masses are in electron masses, at the polar phonons' energy from each band edge, and α is the Fröhlich coupling. The model leaves out short-range forces, which can trap a carrier whatever its α.", "Here k is in the reciprocal vectors of the cell that is given.", "The remaining notes are on the crystal's structure and ground state.", "The gap in r²SCAN is typically 20 to 30% too narrow, by our tests."], "caution": "Some of these results are doubtful; see the notes after them.", "structure": {"cell": {"a": 5.668, "b": 10.857, "c": 11.972, "beta": 92.86}, "sites": [["La", "8f", 0.2434, 0.1053, 0.425], ["La", "8f", 0.2438, 0.206, 0.8502], ["Al", "8f", 0.2363, 0.4994, 0.3347], ["N", "4e", 0, 0.5855, 0.25], ["N", "4e", 0, 0.9995, 0.25], ["N", "8f", 0.178, 0.3285, 0.369], ["N", "8f", 0.2213, 0.0984, 0.0341]], "relaxed_in": "r²SCAN", "starting_structure": "a calculated one from the Alexandria database"}, "values": {"electron_frohlich_coupling": 1.96, "electron_polaron_binding_meV": 119, "electron_polaron_mass_m_e": 2.0, "hole_frohlich_coupling": null, "hole_polaron_binding_meV": null, "hole_polaron_mass_m_e": null, "mean_longitudinal_polar_phonon_meV": 59}, "ground_state": {"method": "r²SCAN", "program": "dft", "energy_above_hull_meV_per_atom": 0, "magnetic_order": "none"}, "notes_on_the_results": {"notes": ["ε∞ is 7.31 and ε₀ is 35.1, and 1/ε∞ − 1/ε₀, as a mean over directions, is 0.108. The longitudinal polar modes that screen most lie between 33 and 91 meV.", "Electrons, at the zone-boundary point k = (0, 1, 0): the conductivity mass is 1.3, and α uses ⟨√m⟩² = 1.4, over 2 bands. Summed over the polar modes, α is 1.96, and with a mean phonon of 59 meV the length √(ħ/2mω) is 6.9 Å. The polaron is bound by 119 meV, and its mass is 2.0. With the band's anisotropy, the coupling is taken to add to the polaron's mass as α = 2.19 would in a round band. The bands' mixing, which is left out, would make the polaron heavier. By direction and band, the masses run from about 0.56 to 3.7 or more, so one mass stands for them only roughly.", "Holes, at a point near k = (0.09, 0, −0.22): the conductivity mass is 0.97, and α uses ⟨√m⟩² = 1.1. Summed over the polar modes, α is 1.80, and with a mean phonon of 59 meV the length √(ħ/2mω) is 7.6 Å. The polaron is bound by 108 meV, and its mass is 1.4. With the band's anisotropy, the coupling is taken to add to the polaron's mass as α = 2.04 would in a round band. By direction and band, the masses run from about 0.57 to 3.0 or more, so one mass stands for them only roughly. None of these numbers for the holes counts as a value, since in r²SCAN another valley at a point near k = (0, 0.72, 0), or a flat stretch of the band, lies within 0.05 eV of their edge, and the model leaves that out."]}, "run_times": {"this_property": ["r²SCAN DFPT Γ-point phonons, permittivity and Born charges with their ground state (24 atoms, 48 k-points, further k-points of its own for the field's response): 2.2 min on 16 vCPUs (Intel Xeon).", "r²SCAN single point with band energies, 4 runs (24 atoms, 30 k-points): from 6 s (bands at 15 k-points) to 46 s (bands at 197 k-points) on 16 vCPUs (Intel Xeon), summing to 1.7 min.", "r²SCAN single point with band energies (24 atoms, 30 k-points, bands at 1 k-point): 23 s on 4 vCPUs (Intel Xeon).", "Together these used 65 vCPU-minutes."]}}